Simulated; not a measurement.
{"formula": "K3CrRh2Se6", "space_group": "C2/m", "property": "orbital make-up of the electronic states", "method": {"name": "r²SCAN, with Löwdin's projections of the states", "program": "our DFT code", "known_error": "In our tests on 61 crystals, our DFT code and VASP agreed within 0.05 eV on a centre and 1 point on a share nine times in ten, but another choice of orbitals often changes a share by 10 to 60% of itself, and typically moves a centre by 0.1 eV, or by 0.3 for an early metal's d and 0.7 for a metal's p."}, "notes": ["Our DFT code projects the states on free atoms' orbitals, made orthogonal by Löwdin's method, and our own script averages over energy, so counts and shares are approximate.", "A shell's centre is the mean energy of the middle 80% of its filled states, over all its element's atoms, and its marks are the means around their 10% and 90% points. Its count includes its share of the bonds, so a formally empty shell has one too.", "Energies are from the valence-band top, and states are counted down to −12 eV, or −17 for K 3p, Cr 3d and Se 4p. A shell may have gaps between its marks, so its centre is a mean and needn't be a level. Weight in a distant band can pull a mark far out, and the centre too.", "The shares of the highest filled and the lowest empty state are means over any states that are degenerate with them. Those within 0.3 eV can differ, since a flatter band nearby can outweigh that state.", "The rest of the states lies in shells that aren't named, such as most elements' outer s, or in no orbital, as between the atoms. Most metals' empty p shells aren't projected on, so their neighbours' counts and shares take in part of that weight.", "These states are calculated without spin–orbit coupling, which would split Se 4p.", "The remaining notes are on the crystal's structure and ground state.", "r²SCAN can choose the wrong magnetic order, or give one to a crystal that really has none."], "caution": "The crystal's structure or ground state is in some doubt; see the notes after the results.", "values": {"filled_shells": {"K 3p": {"electrons_per_atom": 6.0, "centre_eV": -14.31, "lower_mark_eV": -14.5, "upper_mark_eV": -14.0}, "Cr 3d": {"electrons_per_atom": 4.7, "centre_eV": -1.91, "lower_mark_eV": -4.3, "upper_mark_eV": -0.8}, "Rh 4d": {"electrons_per_atom": 8.0, "centre_eV": -2.04, "lower_mark_eV": -4.2, "upper_mark_eV": -0.5}, "Se 4p": {"electrons_per_atom": 4.7, "centre_eV": -2.68, "lower_mark_eV": -4.5, "upper_mark_eV": -0.5}}, "shares_within_0.3_eV_of_the_valence_band_top_percent": {"Se 4p": 61, "Rh 4d": 33, "Cr 3d": 3, "the rest": 3}, "shares_within_0.3_eV_of_the_conduction_band_bottom_percent": {"Rh 4d": 34, "Se 4p": 34, "Cr 3d": 15, "the rest": 18}, "shares_of_the_highest_filled_state_percent": {"Se 4p": 57, "Rh 4d": 40, "the rest": 2}, "shares_of_the_lowest_empty_state_percent": {"Rh 4d": 36, "Se 4p": 25, "Cr 3d": 14, "the rest": 25}}, "structure": {"cell": {"a": 6.642, "b": 11.507, "c": 7.579, "beta": 107}, "sites": [["K", "2a", 0, 0, 0], ["K", "4g", 0, 0.3339, 0], ["Cr", "2d", 0, 0.5, 0.5], ["Rh", "4h", 0, 0.1667, 0.5], ["Se", "4i", 0.2211, 0, 0.6748], ["Se", "8j", 0.2269, 0.3314, 0.6749]], "relaxed_in": "r²SCAN", "starting_structure": "a calculated one from the Alexandria database"}, "ground_state": {"method": "r²SCAN", "program": "our DFT code", "energy_above_hull_meV_per_atom": 12, "magnetic_order": "antiferromagnetic"}, "notes_on_the_results": {"notes": ["The highest energy at which K 3p holds most of the states is −14.09 eV, and the next band begins 0.10 eV above that.", "The remaining notes are on the crystal's structure and ground state.", "Without a U, the gap in r²SCAN of a compound with moments on an open d shell can be several times too narrow."]}, "run_times": {"this_property": ["Our DFT code, r²SCAN single point with density of states (24 atoms, 48 k-points, 360-point k-mesh for the density of states, spin-polarised): 88 s on 16 vCPUs (AMD EPYC)."]}}